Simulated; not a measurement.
{"fragment": "CH3NHCCH2", "formula": "C3H6N", "face": "Rh(111)", "about": "Part of a network of reactions for the thermal atomic layer deposition of Rh on itself. The slab was cut from the crystal at rev-vdW-DF2's lattice (a = 3.811 Å), and is 6.6 Å thick, with its lowest 50% of atoms held. In rev-vdW-DF2's tests of this slab with Cl, CO and an adatom, a finer k-mesh than the energies' moved an energy of adsorption by up to 0.01 eV (0.6%), a wider cell (where the site was the same) by 0.04 eV (2.1%), and more held layers by 0.06 eV (3.0%), where the percentages are of those energies' mean size. The clean slab has no moment in rev-vdW-DF2, but r²SCAN+rVV10 has a magnetic state that is 3 meV an atom lower, which isn't used.", "method": "Plane-wave PAW DFT. rev-vdW-DF2 made the structures and vibrations, from starts that learned potentials proposed, and r²SCAN+rVV10, optB88-vdW and RPBE are single points on those structures. optB88-vdW is close kin to rev-vdW-DF2, so their agreement shows little, and RPBE has no dispersion, so it binds large fragments too weakly. A star marks what is adsorbed. Each fragment is alone in its cell on a clean face, where a film that grows is crowded and rough. Energies are electronic, with no zero-point energy unless they say so. The slab is Rh64, with its lowest 32 atoms held, in a cell of 1.01 nm² by 25 Å, with a dipole correction. Its k-mesh is 2×2 shifted for structures and 3×3 shifted for energies, which are extrapolated from a Gaussian smearing of 0.2 eV. Each energy had a search for lower electronic states. rev-vdW-DF2's also tested for a magnet, and the other methods have spin only where it found one. Free molecules and solids were relaxed in rev-vdW-DF2 too, in cells and meshes of their own, and each method has one cutoff for them and the slab. Atoms count as bonded within 1.22 times the sum of their covalent radii plus 0.1 Å, and hollows of different stacking aren't told apart. Wavenumbers are with the slab held still, so by the reduced mass the stretch of a bond to one of its atoms is too low, by up to about half where that atom is much the lighter.", "search": "The learned potential PET-MAD relaxed 112 starts, which were made by docking it at random sites. It then tried 64 changes to the lowest. Another learned potential relaxed 144 more starts. DFT relaxed 5 of the proposed structures.", "known_errors": ["Against 9 binding energies of H, O and small molecules on Ru, Rh and Ir, derived from measurements, the mean absolute error was 0.33 eV (29% of the mean size) in rev-vdW-DF2, 0.49 (43%) in r²SCAN+rVV10, 0.33 (29%) in optB88-vdW and 0.29 (25%) in RPBE. In rev-vdW-DF2, all of them were too strong. RPBE's error is mostly that of NH₃ and two alkanes, which it binds too weakly or not at all. In rev-vdW-DF2, 7 differences between them of over 0.2 eV (0.61 on average) were 25% off, and 100% had the right sign. So rev-vdW-DF2 missed our pass mark (0.2 eV and 25%, with differences under 50% off and 85% right in sign). Trends between faces are barely tested. No measured case had a halogen, a precursor or a large ligand, or was on Mo or a compound.", "A random 75 early fragments were searched again, about three times as hard and from another seed. In rev-vdW-DF2 that found a state over 0.1 eV lower (3% of a mean formation energy) in 6 of them, by at most 0.8 eV. The larger ones among them had had about 50 to 65 starts on PET-MAD, where later ones have 112."], "formation_energy_eV": {"reaction": "3 CH4(g) + NH3(g) → CH3NHCCH2* + 4.5 H2(g)", "rev-vdW-DF2": 2.12, "r²SCAN+rVV10": 2.29, "optB88-vdW": 2.17, "RPBE": 3.82, "range": "1.70 eV, 65% of their mean size (0.17 eV without RPBE)", "signs": "agree"}, "in_rev-vdW-DF2": {"bonded": "C to 1 Rh; C to 2 Rh; N to 1 Rh", "bonds_to_the_slab_Å": {"C1–Rh(s)": [2.18], "C4–Rh(s)": [2.02, 2.18], "N5–Rh(s)": [2.14]}, "own_bonds_Å": {"C1–C4": 1.42, "C4–N5": 1.45, "N5–C7": 1.48}, "bader_charge_e": -0.08, "bader_charges_e": {"C1": -0.1, "C4": 0.12, "N5": -0.97, "C7": 0.3}, "work_function_eV": {"clean": 5.43, "with_it": 4.35}, "d_band_centre_of_the_bonded_atoms_when_clean_eV": -1.77, "largest_move_of_a_slab_atom_Å": 0.14, "wavenumbers_cm-1": "93 131 198 224 261 306 336 363 471 601 670 751 864 877 988 1065 1102 1108 1269 1364 1387 1419 1432 1441 2927 2956 3004 3042 3048 3321", "poses_and_their_eV_above_it_on_the_structures_mesh": [["C to 1 Rh; C to 2 Rh; N to 1 Rh", 0.0], ["C to 1 Rh; C to 2 Rh; N to 1 Rh", 0.03], ["C to 1 Rh (×2)", 0.21], ["C to 1 Rh; C to 2 Rh", 0.24], ["C to 1 Rh; C to 2 Rh", 0.27]], "structure_Å": "C1 0.00 0.00 2.18; H2 -0.09 -0.80 2.93; H3 -0.80 0.75 2.25; C4 1.26 0.38 1.66; N5 2.48 -0.29 2.09; H6 3.19 0.41 2.31; C7 2.43 -1.37 3.09; H8 3.45 -1.77 3.20; H9 2.06 -0.99 4.06; H10 1.78 -2.18 2.72; Rh(s) 0.17 -0.72 0.13; Rh(s) 1.54 1.64 0.12; Rh(s) 2.94 -0.74 0.05"}, "run_times": ["a search for a fragment's poses with the learned potential PET-MAD (74 atoms): 352 s on 16 vCPUs (Intel Xeon).", "relaxations with a learned potential, and not DFT (74 atoms): 24 s on one shared H100.", "rev-vdW-DF2 relaxation of a slab, 6 runs (64 to 74 atoms): 27 to 363 s each on 16 vCPUs (AMD EPYC, Intel Xeon).", "rev-vdW-DF2 single point on a slab, with a search for lower electronic states, 3 runs (64 to 74 atoms): 18 to 261 s each on 16 vCPUs (AMD EPYC).", "r²SCAN+rVV10 single point on a slab, with a search for lower electronic states, 2 runs (64 to 74 atoms): 101 to 507 s each on 16 vCPUs (AMD EPYC, Intel Xeon).", "optB88-vdW single point on a slab, with a search for lower electronic states, 2 runs (64 to 74 atoms): 40 to 66 s each on 16 vCPUs (AMD EPYC).", "RPBE single point on a slab, with a search for lower electronic states, 2 runs (64 to 74 atoms): 29 to 50 s each on 16 vCPUs (AMD EPYC).", "rev-vdW-DF2 force constants of an adsorbate by finite differences in the DFT code, 2 runs (74 atoms): 551 to 788 s each on 16 vCPUs (AMD EPYC, Intel Xeon)."]}